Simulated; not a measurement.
{"series": "Crystals in Immm with 2 Al, 2 Si and 1+2 X in the primitive cell: Hall coefficients", "what_changes": "the element X, and at times its site or the structure's type", "about": "These values are gathered from the members' own records, and the series may have further members that aren't given here. A pair of members is compared in the methods that have both. The methods disagree on it if two put it in opposite orders, each by more than any stated margin, and it's otherwise too close to tell if one is within that margin. Signs are counted likewise. A percentage is null where the mean size is within the margin. Agreement between methods doesn't show that they're right.", "quantities": [{"quantity": "the mean weak-field Hall coefficient at 295 K, for equal mean free paths, in 1e-10 m³/C", "methods_and_checks": ["Plane-wave PAW DFT, on perfect crystals at zero pressure, some of which may really be disordered, or stable only at another pressure or temperature. The main method is r²SCAN. Every method takes the main one's 0 K lattice. The transport is semiclassical, and the scattering isn't calculated: all states are assumed to have equal paths. The mean is a third of the Hall tensor's trace, and is negative for electrons. Our Hall coefficients missed their lab check, which was fixed beforehand for equal paths. In 15 nonmagnetic compounds at room temperature, two of them silicides and none an aluminide, the main method's differed from the measured ones by a median 59%, with one sign wrong, and 5 of 14 elements' signs were wrong too. For equal times the compounds' differed by 57%, with no sign wrong. With the phonons' own scattering they differed by 39%, with no sign wrong, in the 14 that gave a value. Most of the measurements are of films or were read off figures, and three doubtful ones were left out. Other studies of three of our worst misses, which we looked for only afterwards, differ from those used by up to tenfold and lie nearer to ours, so these figures may overstate our errors up to twofold."], "members": [{"member": "Ca3Al2Si2 (Immm)", "note": "For a field along at least one axis, the Hall coefficient's sign depends on the scattering. In r²SCAN its ρλ differs 12-fold between directions, so a polycrystal's Hall coefficient can lie far from this mean.", "r²SCAN": 2.27, "PBEsol": 1.44, "LAK": 2.35, "HSE06": 2.16}, {"member": "Sr3Al2Si2 (Immm)", "note": "For a field along at least one axis, the Hall coefficient's sign depends on the scattering. In r²SCAN its ρλ differs 18-fold between directions, so a polycrystal's Hall coefficient can lie far from this mean. In LAK it conducts so poorly in some direction that the Hall components with the current or the Hall voltage along it, and so their mean, may be numerically unsure. In LAK the Hall tensor's terms change sharply with energy, which our row of energies may not resolve, so at 295 K it may be 10% off or more.", "r²SCAN": 1.22, "PBEsol": -3.75, "LAK": 1.04, "HSE06": 0.751, "r²SCAN with spin–orbit coupling": 1.23}], "agreement": {"margin": 0.05, "all methods": {"on_each_member's_sign": {"agree": 1, "disagree": 1}, "on_each_pair's_order": {"agree": 1, "disagree": 0}}, "PBEsol against r²SCAN": {"on_each_member's_sign": {"agree": 1, "disagree": 1}, "on_each_pair's_order": {"agree": 1, "disagree": 0}, "mean_difference": -2.9, "mean_absolute_difference_as_percent_of_the_mean_size": 166.2, "mean_absolute_difference_in_changes_between_members_as_percent_of_their_mean_size": 394.3}, "LAK against r²SCAN": {"on_each_member's_sign": {"agree": 2, "disagree": 0}, "on_each_pair's_order": {"agree": 1, "disagree": 0}, "mean_difference": -0.05, "mean_absolute_difference_as_percent_of_the_mean_size": 7.4, "mean_absolute_difference_in_changes_between_members_as_percent_of_their_mean_size": 24.8}, "HSE06 against r²SCAN": {"on_each_member's_sign": {"agree": 2, "disagree": 0}, "on_each_pair's_order": {"agree": 1, "disagree": 0}, "mean_difference": -0.289, "mean_absolute_difference_as_percent_of_the_mean_size": 16.6, "mean_absolute_difference_in_changes_between_members_as_percent_of_their_mean_size": 34.2}}}, {"quantity": "the mean weak-field Hall coefficient at 295 K, for equal relaxation times, in 1e-10 m³/C", "methods_and_checks": ["Plane-wave PAW DFT, on perfect crystals at zero pressure, some of which may really be disordered, or stable only at another pressure or temperature. The main method is r²SCAN. Every method takes the main one's 0 K lattice. The transport is semiclassical, and the scattering isn't calculated: all states are assumed to have equal times. The mean is a third of the Hall tensor's trace, and is negative for electrons. Our Hall coefficients missed their lab check, which was fixed beforehand for equal paths. In 15 nonmagnetic compounds at room temperature, two of them silicides and none an aluminide, the main method's differed from the measured ones by a median 59%, with one sign wrong, and 5 of 14 elements' signs were wrong too. For equal times the compounds' differed by 57%, with no sign wrong. With the phonons' own scattering they differed by 39%, with no sign wrong, in the 14 that gave a value. Most of the measurements are of films or were read off figures, and three doubtful ones were left out. Other studies of three of our worst misses, which we looked for only afterwards, differ from those used by up to tenfold and lie nearer to ours, so these figures may overstate our errors up to twofold."], "members": [{"member": "Ca3Al2Si2 (Immm)", "note": "For a field along at least one axis, the Hall coefficient's sign depends on the scattering. In r²SCAN its ρλ differs 12-fold between directions, so a polycrystal's Hall coefficient can lie far from this mean.", "r²SCAN": 2.4, "PBEsol": 2.09, "LAK": 2.66, "HSE06": 1.95}, {"member": "Sr3Al2Si2 (Immm)", "note": "For a field along at least one axis, the Hall coefficient's sign depends on the scattering. In r²SCAN its ρλ differs 18-fold between directions, so a polycrystal's Hall coefficient can lie far from this mean. In LAK it conducts so poorly in some direction that the Hall components with the current or the Hall voltage along it, and so their mean, may be numerically unsure. In LAK the Hall tensor's terms change sharply with energy, which our row of energies may not resolve, so at 295 K it may be 10% off or more.", "r²SCAN": 4.86, "PBEsol": 1.84, "LAK": 6.04, "HSE06": 4.19, "r²SCAN with spin–orbit coupling": 4.86}], "agreement": {"margin": 0.05, "all methods": {"on_each_member's_sign": {"agree": 2, "disagree": 0}, "on_each_pair's_order": {"agree": 0, "disagree": 1}}, "PBEsol against r²SCAN": {"on_each_member's_sign": {"agree": 2, "disagree": 0}, "on_each_pair's_order": {"agree": 0, "disagree": 1}, "mean_difference": -1.67, "mean_absolute_difference_as_percent_of_the_mean_size": 45.9, "mean_absolute_difference_in_changes_between_members_as_percent_of_their_mean_size": 110.2}, "LAK against r²SCAN": {"on_each_member's_sign": {"agree": 2, "disagree": 0}, "on_each_pair's_order": {"agree": 1, "disagree": 0}, "mean_difference": 0.72, "mean_absolute_difference_as_percent_of_the_mean_size": 19.8, "mean_absolute_difference_in_changes_between_members_as_percent_of_their_mean_size": 37.4}, "HSE06 against r²SCAN": {"on_each_member's_sign": {"agree": 2, "disagree": 0}, "on_each_pair's_order": {"agree": 1, "disagree": 0}, "mean_difference": -0.56, "mean_absolute_difference_as_percent_of_the_mean_size": 15.4, "mean_absolute_difference_in_changes_between_members_as_percent_of_their_mean_size": 8.9}}}, {"quantity": "the transverse magnetoresistance at 295 K, in 10 T and for a path of 10 nm, in %", "methods_and_checks": ["Plane-wave PAW DFT, on perfect crystals at zero pressure, some of which may really be disordered, or stable only at another pressure or temperature. The main method is r²SCAN. Every method takes the main one's 0 K lattice. The transport is semiclassical, and the scattering isn't calculated: all states are assumed to have equal paths. It's a mean over three axes at right angles, and has no lab check."], "members": [{"member": "Ca3Al2Si2 (Immm)", "r²SCAN": 0.71, "PBEsol": 0.94, "LAK": 0.52, "HSE06": 0.64}, {"member": "Sr3Al2Si2 (Immm)", "r²SCAN": 0.55, "PBEsol": 0.72, "LAK": 0.55, "HSE06": 0.56, "r²SCAN with spin–orbit coupling": 0.55}], "agreement": {"margin": 0.01, "all methods": {"on_each_member's_sign": {"agree": 2, "disagree": 0}, "on_each_pair's_order": {"agree": 0, "disagree": 1}}, "PBEsol against r²SCAN": {"on_each_member's_sign": {"agree": 2, "disagree": 0}, "on_each_pair's_order": {"agree": 1, "disagree": 0}, "mean_difference": 0.2, "mean_absolute_difference_as_percent_of_the_mean_size": 31.7, "mean_absolute_difference_in_changes_between_members_as_percent_of_their_mean_size": 37.5}, "LAK against r²SCAN": {"on_each_member's_sign": {"agree": 2, "disagree": 0}, "on_each_pair's_order": {"agree": 0, "disagree": 1}, "mean_difference": -0.095, "mean_absolute_difference_as_percent_of_the_mean_size": 15.1, "mean_absolute_difference_in_changes_between_members_as_percent_of_their_mean_size": 118.8}, "HSE06 against r²SCAN": {"on_each_member's_sign": {"agree": 2, "disagree": 0}, "on_each_pair's_order": {"agree": 1, "disagree": 0}, "mean_difference": -0.03, "mean_absolute_difference_as_percent_of_the_mean_size": 6.3, "mean_absolute_difference_in_changes_between_members_as_percent_of_their_mean_size": 50.0}}}]}